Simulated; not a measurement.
{"formula": "KNaS", "space_group": "Pnma", "property": "point defect", "of": {"defect": "K on Na's site"}, "method": {"name": "HSE06 supercell at one k-point, with the atoms held where r²SCAN left them after a search in PBEsol, and corrected for its size", "program": "VASP 6.6.1, with our DFT code for the band gap and the permittivities, and pydefect 0.10.1 for the correction"}, "notes": ["Charges from +2 to −2 were calculated, in a supercell of 48 atoms whose images lie 11.4 Å apart. There, at one mean-value k-point, away from Γ, VASP relaxed 17 defect structures with PBEsol, and then, with r²SCAN, the best at each charge that the defect held. A relaxation stops, often at its first step in the second functional, once it is predicted to gain under 4 meV more in the first or 8 meV in the second, and that gain is counted. One that runs out of steps may have up to 50 meV left. The size correction (after Kumagai and Oba) uses a static permittivity of 7.4 to 8.1 by axis.", "An electron that might trap itself beside it wasn't sought.", "The remaining notes are on the crystal's structure and ground state.", "The gap in r²SCAN is typically 20 to 30% too narrow, by our tests."], "caution": "Some of these results are doubtful; see the notes after them.", "structure": {"cell": {"a": 7.783, "b": 4.632, "c": 8.297}, "sites": [["K", "4c", 0.0121, 0.25, 0.1845], ["Na", "4c", 0.146, 0.25, 0.5757], ["S", "4c", 0.282, 0.25, 0.8953]], "relaxed_in": "r²SCAN", "starting_structure": "a calculated one from the Materials Project"}, "values": {"stable_charges": null, "transition_levels": null}, "ground_state": {"method": "r²SCAN", "program": "our DFT code", "energy_above_hull_meV_per_atom": 0, "magnetic_order": "none"}, "notes_on_the_results": {"notes": ["VASP then ran HSE06 on two of the defect's structures and on the perfect cell, with the atoms held. Those are the states that were stable in r²SCAN or might become so, and the hybrid hasn't tested any other charge. The valence-band top is the perfect cell's highest level, moved by r²SCAN's step from its k-point to the true top, and the gap of 3.6 eV is HSE06's by our DFT code.", "Its levels in HSE06 aren't settled, since the study in r²SCAN, with self-interaction taken out, traps a hole on it, and the hybrid binds it less than that study does, and by under 0.6 eV if at all, on a structure from that study.", "Counting from the valence-band top, the study from r²SCAN's energies, in the same gap, has (+1/0) at 0.36 eV. That study's energy at a charge of +1 isn't plain r²SCAN's, whose self-interaction tends to spread a carrier. The trapped hole's energy is taken from its orbital, as calculated in the same structure without that carrier. Not all of that study's levels are settled.", "These further numbers aren't settled. A state at a charge of +1 isn't counted, since some of the charge is in a band. If it is counted, then by HSE06's own states, at +1 and 0, (+1/0) lies 0.16 eV inside the valence band, and the charge is 0 throughout the gap. The energy of so spread a hole depends on the cell. At its one k-point, the perfect crystal's highest filled level lies 0.05 eV below the valence-band top, and the hole gains up to 0.11 eV by exchange with itself."], "on_the_method": {"known_error": "This sort of defect wasn't checked systematically, but donors' levels deeper than 0.1 eV were 0.3 eV from measured ones on average, and anion vacancies' 0.5 eV."}}, "run_times": {"this_property": ["Our DFT code, r²SCAN single point (12 atoms, 45 k-points): 6 s on 4 vCPUs (Intel Xeon Platinum 8488C).", "Our DFT code, HSE06 single point (12 atoms, 16 k-points): 25 s on 16 vCPUs (Intel Xeon).", "Our DFT code, r²SCAN single point with band energies (12 atoms, 72 k-points, bands at 4 k-points): 12 s on 4 vCPUs (Intel Xeon).", "Our DFT code, r²SCAN DFPT Γ-point phonons, permittivity and Born charges with their ground state (12 atoms, 45 k-points, further k-points of its own for the field's response): 42 s on 4 vCPUs (AMD EPYC 9R45).", "pydefect, finite-size charge corrections, 19 runs: 2 to 3 s each on 4 vCPUs, summing to 47 s.", "Its runs, timed or not, include those on the perfect crystal, and the semilocal search for the defect's structures."]}}